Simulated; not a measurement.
{"formula": "Ge3(PO4)F3", "space_group": "P1", "property": "band gap under pressure", "method": {"name": "r²SCAN, from cells of slightly less and more volume with the shape and atoms relaxed, at 0 K", "program": "dft", "known_error": "In our tests of r²SCAN on nine mostly stiff crystals without moments, the gap's dE/d ln V was on average 1.0 eV from the measured one and its dE/dP 7 meV per GPa, though a soft crystal's error per GPa can be many times that."}, "notes": ["The remaining notes are on the crystal's structure and ground state.", "The gap in r²SCAN is typically 20 to 30% too narrow, by our tests."], "values": {"gap_slope_with_pressure_meV_per_GPa": -127, "gap_slope_with_log_volume_eV": 1.4, "least_direct_gap_slope_with_log_volume_eV": 1.52, "hydrostatic_bulk_modulus_GPa": 11.0}, "structure": {"cell": {"a": 4.625, "b": 6.728, "c": 6.973, "alpha": 113.21, "beta": 104.53, "gamma": 102.87}, "sites": [["Ge", "1a", 0, 0, 0], ["Ge", "1a", 0.0281, 0.4015, 0.6592], ["Ge", "1a", 0.7539, 0.6857, 0.3051], ["P", "1a", 0.4536, -0.0039, 0.6116], ["O", "1a", 0.0987, 0.9638, 0.5747], ["O", "1a", 0.4508, 0.788, 0.4095], ["O", "1a", 0.6089, 0.9953, 0.8337], ["O", "1a", 0.6142, 0.2257, 0.62], ["F", "1a", 0.2047, 0.4433, 0.9397], ["F", "1a", 0.76, 0.8808, 0.1537], ["F", "1a", 0.8916, 0.6817, 0.7885]], "relaxed_in": "r²SCAN", "starting_structure": "a calculated one from the Alexandria database"}, "ground_state": {"method": "r²SCAN", "program": "dft", "energy_above_hull_meV_per_atom": 16, "band_gap_eV": 4.58, "magnetic_order": "none"}, "notes_on_the_results": {"notes": ["With 2% less and more volume (steps of 0.02 in ln V), and the shape and atoms relaxed, the pressure changes by +0.23 and −0.21 GPa, which is a bulk modulus of 11.0 GPa. Each 1% of volume changes a by 0.10%, b by 0.52% and c by 0.20%, and the angles too.", "The r²SCAN gap changes by −30 meV when squeezed and by +26 meV when stretched, so dE/d ln V is 1.40 eV and dE/dP is −127.1 meV per GPa.", "The least direct gap changes by −34 meV when squeezed and by +27 meV when stretched, so its dE/d ln V is 1.52 eV and its dE/dP is −138.2 meV per GPa."]}, "run_times": {"this_property": ["r²SCAN relaxation in a fixed cell, 11 runs (11 atoms, 240 k-points): from 21 s (4 steps) to 66 s (7 steps) on 16 vCPUs (AMD EPYC), summing to 7.1 min.", "r²SCAN single point with band energies, 2 runs (11 atoms, 60 k-points, bands at 95 k-points): 10 to 12 s each on 16 vCPUs (AMD EPYC).", "r²SCAN single point with band energies (11 atoms, 60 k-points, bands at 53 k-points): 19 s on 4 vCPUs (AMD EPYC).", "Together these used 2.0 vCPU-hours."]}}